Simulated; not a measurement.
{"formula": "Co4PtAl5", "space_group": "P4/mmm", "property": "magnetocrystalline anisotropy and orbital moments", "method": {"name": "r²SCAN with spin–orbit coupling, in the projected form, by second variation, summed by tetrahedra", "program": "dft", "known_error": "On 20 ferromagnetic metals in our tests, given their measured structures and orders, it had the measured easy direction for 16 and the anisotropy constant within a factor of two for 10, but another order can reverse its sign. r²SCAN has no unique form for spins that can tilt. On 60 random magnets with small cells, in the DFT code but with smearing, older PAW data and coarser k-meshes, the spin–orbit part in its multicollinear form, which we trust less, differed from the projected form's by a median of 21%, and had the other sign for 6. In the projected form, second variation came within 10% of self-consistent runs for 56 of the 58 of those that had both."}, "notes": ["In the calculated order, spins are parallel out to 2.85 Å, and opposed in half of the Co1–Co1 pairs at 2.87 Å and in half of the Co2–Co2 pairs at 2.87 Å. An element's sites are numbered as they come in the structure. The real crystal's pattern can be another.", "With so heavy an element, second variation can be a third off a self-consistent result.", "The anisotropy is for 0 K, and includes the dipolar energy. We haven't tested the orbital moments against measurements.", "The remaining notes are on the crystal's structure and ground state.", "r²SCAN puts the magnetic metals Cr, Fe and Co too low in energy beside many of their compounds, so one that has been made can seem unstable, most of all where that element is among its competing phases.", "r²SCAN can give a metal moments that are too large, or that the real one lacks, and can choose the wrong order."], "caution": "The crystal's structure or ground state is in some doubt; see the notes after the results.", "structure": {"cell": {"a": 2.873, "c": 14.592}, "sites": [["Co", "2g", 0, 0, 0.2081], ["Co", "2g", 0, 0, 0.4033], ["Pt", "1a", 0, 0, 0], ["Al", "1d", 0.5, 0.5, 0.5], ["Al", "2h", 0.5, 0.5, 0.1159], ["Al", "2h", 0.5, 0.5, 0.3077]], "relaxed_in": "r²SCAN", "starting_structure": "a calculated one from the Alexandria database"}, "values": {"anisotropy_constant_MJ_per_m3": 0.058, "anisotropy_energy_meV_per_magnetic_atom": 0.011, "easy_axis": "b", "hard_axis": "c", "direction_is_clear_of_the_k_point_error": false, "orbital_moments_μB": {"spins along b": {"Co1": 0.03, "Co2": 0.022, "Pt": 0.014}, "spins along a": {"Co1": 0.03, "Co2": 0.024, "Pt": 0.026}}}, "ground_state": {"method": "r²SCAN", "program": "dft", "energy_above_hull_meV_per_atom": 29, "magnetic_order": "antiferromagnetic"}, "notes_on_the_results": {"notes": ["Spin–orbit coupling is added to the collinear state by second variation. In r²SCAN the spin moments within atomic spheres are Co1 ±0.88, Co2 ±0.68, Pt ±0.07 μB.", "The easiest direction comes out as b. Spins along a cost 0.0109 meV per magnetic atom more, and along c, the hardest, 0.0277. The barrier between the first two is K = 0.058 MJ/m³, to within about 0.054 from the k-points and how they are summed. K is too near its error, so which direction is easier isn't settled. The order has less symmetry than the crystal, and this is for the domain whose spins are reversed by the shortest step along b and kept by that along a.", "In meV per magnetic atom, the energy along a less that along b is made of +0.0131 from spin–orbit coupling in second variation with smearing, +0.0041 from removing the smearing and −0.0063 from the dipolar fields between the atoms (without a sample's shape). Half the change in each element's spin–orbit energy is Co −0.0254, Pt +0.0352, Al +0.0003. That splits what two elements cause together equally between them, and would add up to the first part if second order were exact.", "Orbital moments are means over a site's atoms, projected on orthogonalised (Löwdin) atomic orbitals, in second variation, and positive where parallel to the atom's spin.", "The dipolar part is summed over the spin density of the run without spin–orbit coupling. It leaves out each atom's field on itself, taking an atom to be all the points that lie nearest to it. With touching spheres as the atoms, it would be −0.0056 meV per magnetic atom, in place of −0.0063.", "In its projected form, r²SCAN sees the spin density only along the direction that is being tested, so a tilt of the spins away from that direction has no exchange field.", "The finest k-mesh has 1,600 points. The directions' energies are summed on it by tetrahedra, which have no smearing but converge more slowly with the k-mesh. The density, the spin and orbital moments and the elements' shares have a Gaussian smearing of 0.1 eV. The PAW data and the cutoff, of 627 eV, are the defaults of the DFT code.", "The remaining notes are on the crystal's structure and ground state.", "In its magnetic order, a distortion strains the crystal by up to 1.7%, which is averaged out in the structure that is given."]}, "run_times": {"this_property": ["r²SCAN single point (20 atoms, 200 k-points, spin-polarised): 2.9 min on 8 vCPUs (Intel Xeon).", "NumPy and SciPy, dipolar sum over the spin density: 2.8 min on 8 vCPUs (Intel Xeon).", "r²SCAN single point with force-theorem magnetic anisotropy, continued from the converged state (20 atoms, 200 k-points, 1,600-point k-mesh for the non-self-consistent bands, spin-polarised): 11 min on 8 vCPUs (Intel Xeon).", "Together these used 2.3 vCPU-hours."]}}